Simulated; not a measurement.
{"formula": "Gd3In5", "space_group": "Cmcm", "property": "magnetic moments under pressure", "method": {"name": "r²SCAN, from cells of slightly less and more volume with the shape and atoms relaxed, at 0 K", "program": "dft", "known_error": "In our tests of r²SCAN on three strongly magnetic metals, the net moment's fall with pressure was within 12% of the measured one in two of them, but three times too small in YFe₂, and in 29 crystals whose d ln m/d ln V was 1 or more, another meta-GGA found no magnetic order in half, and typically differed by a factor of two in the rest."}, "notes": ["The remaining notes are on the crystal's structure and ground state.", "r²SCAN can choose the wrong magnetic order in a metal."], "values": {"log_moment_slope_with_log_volume": 0.03, "hydrostatic_bulk_modulus_GPa": 60.6}, "structure": {"cell": {"a": 9.986, "b": 8.128, "c": 10.386}, "sites": [["Gd", "4c", 0, 0.1258, 0.25], ["Gd", "8e", 0.2952, 0, 0], ["In", "4c", 0, 0.5089, 0.25], ["In", "8f", 0, 0.192, 0.5479], ["In", "8g", 0.2135, 0.7894, 0.25]], "relaxed_in": "r²SCAN", "starting_structure": "a calculated one from the Open Quantum Materials Database"}, "ground_state": {"method": "r²SCAN", "program": "dft", "energy_above_hull_meV_per_atom": 0, "magnetic_order": "antiferromagnetic"}, "notes_on_the_results": {"notes": ["With 2% less and more volume (steps of 0.02 in ln V), and the shape and atoms relaxed, in the same magnetic order, the pressure changes by +1.26 and −1.16 GPa, which is a bulk modulus of 60.6 GPa. Each 1% of volume changes a by 0.30%, b by 0.34% and c by 0.36%.", "The integral of the spin density's size, which is 2.88 μB per atom, changes by −0.05% when squeezed and by +0.06% when stretched, so d ln m/d ln V is 0.03."]}, "run_times": {"this_property": ["r²SCAN relaxation in a fixed cell, 6 runs (32 atoms, 120 k-points, spin-polarised): from 57 s (1 step) to 2.6 min (4 steps) on 16 vCPUs (AMD EPYC), summing to 11 min."]}}